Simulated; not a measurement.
{"series": "Wet etching of B(OH)₂–OSi(OH)₃, with 3 further water molecules", "what_changes": "the etchant", "about": "These values are gathered from the members' own records, and the series may have further members that aren't given here. A pair of members is compared in the methods that have both. The methods disagree on it if two put it in opposite orders, each by more than any stated margin, and it's otherwise too close to tell if one is within that margin. Signs are counted likewise. A percentage is null where the mean size is within the margin. Agreement between methods doesn't show that they're right.", "quantities": [{"quantity": "the free-energy barrier at 25 °C, in kJ/mol, as the largest rise from the separate reactants, their complex or an intermediate", "methods_and_checks": ["Each cluster is a free molecule, whose name gives the bond that breaks after a dash, or as atoms 1 and 2 of its SMILES, and one step's rate isn't a film's etch rate. The functionals' values are def2-TZVPD single points by PySCF 2.15.1, in SMD water unless another continuum is named, on B3LYP-D4's structures, which a learned potential proposed, and with B3LYP-D4's vibrations. Any CCSD(T) is Psi4 1.11's DLPNO, with MP2's correction to the basis limit and ωB97M-V's solvation. The separate reactants are the cluster alone, and the etchant with its waters, each at 1 mol/L but for water, which is pure. Every method's barrier is along the path whose top is the lowest found by ωB97M-V, though it may start from a minimum beside that path, and every method's highest free energy is on that same path, which needn't be the lowest by the other methods. These calculations missed their check against measurements. ωB97M-V's barriers are 13 kJ/mol (17%) off on average for molecules in water, and order 49 of 53 clearly different pairs rightly, but its differences are about as far off as the measured ones are large. Against films' etch rates it's 27 kJ/mol (30%) off for Si, Ge and their compounds, and 44 (54%) too low for metals' oxides. It orders only 24 of 35 clear pairs of films rightly, and wrongly makes nitride faster than silica in dilute HF, and Ge slower than Si in H₂O₂.", {"for": ["OH⁻", "H₃O⁺ (hydrolysis)", "water, helped by HF", "water, helped by F⁻", "water, helped by H₃PO₄", "water, helped by H₂PO₄⁻", "water, helped by H₂SO₄", "water, helped by NH₃", "water, helped by NH₄⁺", "water, helped by ethylenediamine", "OH⁻ with N(CH₃)₄⁺", "water, helped by acetic acid"], "about": "Water's own path also runs in such a bath, so a barrier above water's doesn't mean that this etchant slows the step."}, {"for": ["H₃O⁺ (hydrolysis)"], "about": "H₃O⁺ has to stay beside the bond, and one of its own few waters attacks, so its barrier is probably higher than in a bath. "}, {"for": ["two HF", "HF with H₃O⁺", "F⁻ with NH₄⁺", "HF₂⁻ with NH₄⁺", "HF with HCl", "HF with acetic acid", "HF with H₃PO₄", "H₃PO₄ with H₃O⁺", "H₂SO₄", "water, helped by H₂SO₄", "HCl", "OH⁻ with N(CH₃)₄⁺"], "about": "The etchant's parts start together, and the cost of bringing them together from a dilute bath is left out."}], "members": [{"member": "water", "note": "Associative.", "ωB97M-V": 55.4, "PBE0-D3(BJ)": 47.1, "r²SCAN-D4": 41.6, "LC-ωPBE-D3(BJ)": 50.3, "CCSD(T)": 64.5, "ωB97M-V in C-PCM": 59.0}, {"member": "OH⁻", "note": "Associative.", "ωB97M-V": 44.3, "PBE0-D3(BJ)": 46.6, "r²SCAN-D4": 41.6, "LC-ωPBE-D3(BJ)": 49.8, "CCSD(T)": 49.2, "ωB97M-V in C-PCM": 46.2}, {"member": "H₃O⁺ (hydrolysis)", "note": "Associative.", "PBE0-D3(BJ)": 73.6, "r²SCAN-D4": 69.9, "LC-ωPBE-D3(BJ)": 78.1, "CCSD(T)": 83.1, "ωB97M-V in C-PCM": 77.6}, {"member": "HF", "note": "Associative.", "ωB97M-V": 50.6, "PBE0-D3(BJ)": 47.3, "r²SCAN-D4": 41.0, "LC-ωPBE-D3(BJ)": 52.5, "CCSD(T)": 60.1, "ωB97M-V in C-PCM": 50.1}, {"member": "F⁻", "note": "Associative.", "ωB97M-V": 63.6, "PBE0-D3(BJ)": 65.1, "r²SCAN-D4": 58.5, "LC-ωPBE-D3(BJ)": 74.7, "CCSD(T)": 68.4, "ωB97M-V in C-PCM": 65.2}, {"member": "HF₂⁻", "note": "Associative. Its record lists a doubt.", "ωB97M-V": 43.8, "PBE0-D3(BJ)": 44.5, "r²SCAN-D4": 34.2, "LC-ωPBE-D3(BJ)": 52.1, "CCSD(T)": 52.2, "ωB97M-V in C-PCM": 40.6}, {"member": "two HF", "note": "Associative. Its zero leaves out the coming together of HF and HF from a dilute bath, whose free energy is +4 kJ/mol by ωB97M-V at 1 mol/L, from three waters round each.", "ωB97M-V": 47.6, "PBE0-D3(BJ)": 47.3, "r²SCAN-D4": 38.5, "LC-ωPBE-D3(BJ)": 50.5, "ωB97M-V in C-PCM": 50.9}, {"member": "H₂F₃⁻", "note": "Associative.", "ωB97M-V": 34.8, "PBE0-D3(BJ)": 37.0, "r²SCAN-D4": 29.7, "LC-ωPBE-D3(BJ)": 42.7, "ωB97M-V in C-PCM": 41.0}, {"member": "HF with H₃O⁺", "note": "Associative. Its zero leaves out the coming together of HF and H₃O⁺ from a dilute bath, whose free energy is +21 kJ/mol by ωB97M-V at 1 mol/L, from three waters round each.", "ωB97M-V": 46.7, "PBE0-D3(BJ)": 45.9, "r²SCAN-D4": 42.7, "LC-ωPBE-D3(BJ)": 50.7, "CCSD(T)": 54.0, "ωB97M-V in C-PCM": 44.9}, {"member": "F⁻ with NH₄⁺", "note": "Associative. Its zero leaves out the coming together of F⁻ and NH₄⁺ from a dilute bath, whose free energy is −6 kJ/mol by ωB97M-V at 1 mol/L, from three waters round each.", "ωB97M-V": 69.2, "PBE0-D3(BJ)": 66.5, "r²SCAN-D4": 59.2, "LC-ωPBE-D3(BJ)": 79.5, "ωB97M-V in C-PCM": 59.6}, {"member": "HF₂⁻ with NH₄⁺", "note": "Associative. Its zero leaves out the coming together of HF₂⁻ and NH₄⁺ from a dilute bath, whose free energy is +11 kJ/mol by ωB97M-V at 1 mol/L, from three waters round each.", "ωB97M-V": 39.7, "PBE0-D3(BJ)": 38.0, "r²SCAN-D4": 31.0, "LC-ωPBE-D3(BJ)": 45.4, "ωB97M-V in C-PCM": 45.7}, {"member": "HF with HCl", "note": "Associative. Its zero leaves out the coming together of Cl⁻, H₃O⁺ and HF from a dilute bath, whose free energy is +45 kJ/mol by ωB97M-V at 1 mol/L, from three waters round each.", "ωB97M-V": 35.6, "PBE0-D3(BJ)": 36.5, "r²SCAN-D4": 33.3, "LC-ωPBE-D3(BJ)": 38.9, "ωB97M-V in C-PCM": 36.7}, {"member": "HF with acetic acid", "note": "Associative. Its zero leaves out the coming together of C₂H₄O₂ and HF from a dilute bath, whose free energy is +5 kJ/mol by ωB97M-V at 1 mol/L, from three waters round each.", "ωB97M-V": 40.4, "PBE0-D3(BJ)": 40.6, "r²SCAN-D4": 31.8, "LC-ωPBE-D3(BJ)": 43.1, "ωB97M-V in C-PCM": 45.4}, {"member": "HF with H₃PO₄", "note": "Associative. Its zero leaves out the coming together of HF and H₃PO₄ from a dilute bath, whose free energy is +3 kJ/mol by ωB97M-V at 1 mol/L, from three waters round each.", "ωB97M-V": 50.3, "PBE0-D3(BJ)": 50.4, "r²SCAN-D4": 47.8, "LC-ωPBE-D3(BJ)": 54.9, "ωB97M-V in C-PCM": 56.9}, {"member": "water, helped by HF", "note": "Associative.", "ωB97M-V": 55.9, "PBE0-D3(BJ)": 52.6, "r²SCAN-D4": 43.6, "LC-ωPBE-D3(BJ)": 56.6, "ωB97M-V in C-PCM": 65.2}, {"member": "water, helped by F⁻", "note": "Associative.", "ωB97M-V": 58.8, "PBE0-D3(BJ)": 56.5, "r²SCAN-D4": 46.1, "LC-ωPBE-D3(BJ)": 64.5, "ωB97M-V in C-PCM": 51.6}, {"member": "H₃PO₄", "note": "Associative.", "ωB97M-V": 51.5, "PBE0-D3(BJ)": 45.8, "r²SCAN-D4": 40.7, "LC-ωPBE-D3(BJ)": 48.9, "CCSD(T)": 62.5, "ωB97M-V in C-PCM": 47.0}, {"member": "H₂PO₄⁻", "note": "Associative.", "ωB97M-V": 37.0, "PBE0-D3(BJ)": 45.9, "r²SCAN-D4": 42.1, "LC-ωPBE-D3(BJ)": 37.5, "ωB97M-V in C-PCM": 43.5}, {"member": "H₃PO₄ with H₃O⁺", "note": "Associative. Its zero leaves out the coming together of H₃PO₄ and H₃O⁺ from a dilute bath, whose free energy is +10 kJ/mol by ωB97M-V at 1 mol/L, from three waters round each.", "ωB97M-V": 68.7, "PBE0-D3(BJ)": 62.4, "r²SCAN-D4": 61.2, "LC-ωPBE-D3(BJ)": 69.3, "ωB97M-V in C-PCM": 84.1}, {"member": "water, helped by H₃PO₄", "note": "Associative.", "ωB97M-V": 55.9, "PBE0-D3(BJ)": 50.5, "r²SCAN-D4": 47.1, "LC-ωPBE-D3(BJ)": 53.2, "ωB97M-V in C-PCM": 54.5}, {"member": "water, helped by H₂PO₄⁻", "note": "Associative.", "ωB97M-V": 32.1, "PBE0-D3(BJ)": 24.1, "r²SCAN-D4": 19.3, "LC-ωPBE-D3(BJ)": 26.5, "ωB97M-V in C-PCM": 26.2}, {"member": "H₂SO₄", "note": "Associative. Its zero leaves out the coming together of HSO₄⁻ and H₃O⁺ from a dilute bath, whose free energy is +21 kJ/mol by ωB97M-V at 1 mol/L, from three waters round each.", "ωB97M-V": 59.8, "PBE0-D3(BJ)": 60.9, "r²SCAN-D4": 55.8, "LC-ωPBE-D3(BJ)": 61.9, "ωB97M-V in C-PCM": 59.6}, {"member": "water, helped by H₂SO₄", "note": "Associative. Its zero leaves out the coming together of HSO₄⁻ and H₃O⁺ from a dilute bath, whose free energy is +13 kJ/mol by ωB97M-V at 1 mol/L, from three waters round each.", "ωB97M-V": 57.8, "PBE0-D3(BJ)": 51.7, "r²SCAN-D4": 48.2, "LC-ωPBE-D3(BJ)": 54.1, "ωB97M-V in C-PCM": 64.8}, {"member": "HCl", "note": "Associative. Its zero leaves out the coming together of Cl⁻ and H₃O⁺ from a dilute bath, whose free energy is +22 kJ/mol by ωB97M-V at 1 mol/L, from three waters round each.", "ωB97M-V": 91.3, "PBE0-D3(BJ)": 95.5, "r²SCAN-D4": 95.4, "LC-ωPBE-D3(BJ)": 93.2, "ωB97M-V in C-PCM": 88.1}, {"member": "NH₃", "note": "Associative.", "ωB97M-V": 97.3, "PBE0-D3(BJ)": 90.9, "r²SCAN-D4": 88.4, "LC-ωPBE-D3(BJ)": 95.5, "ωB97M-V in C-PCM": 102.0}, {"member": "water, helped by NH₃", "note": "Associative.", "ωB97M-V": 40.8, "PBE0-D3(BJ)": 38.7, "r²SCAN-D4": 33.9, "LC-ωPBE-D3(BJ)": 43.3, "ωB97M-V in C-PCM": 46.5}, {"member": "water, helped by NH₄⁺", "note": "Associative.", "ωB97M-V": 74.3, "PBE0-D3(BJ)": 61.9, "r²SCAN-D4": 53.9, "LC-ωPBE-D3(BJ)": 70.5, "ωB97M-V in C-PCM": 75.8}, {"member": "water, helped by ethylenediamine", "note": "Associative.", "ωB97M-V": 44.9, "PBE0-D3(BJ)": 45.1, "r²SCAN-D4": 41.9, "LC-ωPBE-D3(BJ)": 48.7, "ωB97M-V in C-PCM": 50.1}, {"member": "OH⁻ with N(CH₃)₄⁺", "note": "Associative. Its zero leaves out the coming together of C₄H₁₂N⁺ and OH⁻ from a dilute bath, whose free energy is +6 kJ/mol by ωB97M-V at 1 mol/L, from three waters round each.", "ωB97M-V": 35.5, "PBE0-D3(BJ)": 40.3, "r²SCAN-D4": 34.7, "LC-ωPBE-D3(BJ)": 38.1, "ωB97M-V in C-PCM": 45.0}, {"member": "NH₂OH, by its O", "note": "Associative.", "ωB97M-V": 49.6, "PBE0-D3(BJ)": 49.5, "r²SCAN-D4": 46.7, "LC-ωPBE-D3(BJ)": 52.3, "ωB97M-V in C-PCM": 61.1}, {"member": "HO₂⁻, keeping its O–O bond", "note": "Associative.", "ωB97M-V": 49.6, "PBE0-D3(BJ)": 49.6, "r²SCAN-D4": 46.7, "LC-ωPBE-D3(BJ)": 52.4, "ωB97M-V in C-PCM": 48.3}, {"member": "H₂O₂, keeping its O–O bond", "note": "Associative.", "ωB97M-V": 57.8, "PBE0-D3(BJ)": 56.9, "r²SCAN-D4": 47.5, "LC-ωPBE-D3(BJ)": 62.4, "ωB97M-V in C-PCM": 68.8}, {"member": "acetic acid", "note": "Associative.", "ωB97M-V": 61.1, "PBE0-D3(BJ)": 61.7, "r²SCAN-D4": 57.7, "LC-ωPBE-D3(BJ)": 65.0, "ωB97M-V in C-PCM": 66.7}, {"member": "water, helped by acetic acid", "note": "Associative.", "ωB97M-V": 53.1, "PBE0-D3(BJ)": 48.7, "r²SCAN-D4": 43.8, "LC-ωPBE-D3(BJ)": 54.0, "ωB97M-V in C-PCM": 51.7}]}, {"quantity": "the path's highest free energy above the separate reactants at 25 °C, in kJ/mol", "methods_and_checks": ["Each cluster is a free molecule, whose name gives the bond that breaks after a dash, or as atoms 1 and 2 of its SMILES, and one step's rate isn't a film's etch rate. The functionals' values are def2-TZVPD single points by PySCF 2.15.1, in SMD water unless another continuum is named, on B3LYP-D4's structures, which a learned potential proposed, and with B3LYP-D4's vibrations. Any CCSD(T) is Psi4 1.11's DLPNO, with MP2's correction to the basis limit and ωB97M-V's solvation. The separate reactants are the cluster alone, and the etchant with its waters, each at 1 mol/L but for water, which is pure. Every method's barrier is along the path whose top is the lowest found by ωB97M-V, though it may start from a minimum beside that path, and every method's highest free energy is on that same path, which needn't be the lowest by the other methods. These calculations missed their check against measurements. ωB97M-V's barriers are 13 kJ/mol (17%) off on average for molecules in water, and order 49 of 53 clearly different pairs rightly, but its differences are about as far off as the measured ones are large. Against films' etch rates it's 27 kJ/mol (30%) off for Si, Ge and their compounds, and 44 (54%) too low for metals' oxides. It orders only 24 of 35 clear pairs of films rightly, and wrongly makes nitride faster than silica in dilute HF, and Ge slower than Si in H₂O₂.", {"for": ["OH⁻", "H₃O⁺ (hydrolysis)", "water, helped by HF", "water, helped by F⁻", "water, helped by H₃PO₄", "water, helped by H₂PO₄⁻", "water, helped by H₂SO₄", "water, helped by NH₃", "water, helped by NH₄⁺", "water, helped by ethylenediamine", "OH⁻ with N(CH₃)₄⁺", "water, helped by acetic acid"], "about": "Water's own path also runs in such a bath, so a barrier above water's doesn't mean that this etchant slows the step."}, {"for": ["H₃O⁺ (hydrolysis)"], "about": "H₃O⁺ has to stay beside the bond, and one of its own few waters attacks, so its barrier is probably higher than in a bath. "}, {"for": ["two HF", "HF with H₃O⁺", "F⁻ with NH₄⁺", "HF₂⁻ with NH₄⁺", "HF with HCl", "HF with acetic acid", "HF with H₃PO₄", "H₃PO₄ with H₃O⁺", "H₂SO₄", "water, helped by H₂SO₄", "HCl", "OH⁻ with N(CH₃)₄⁺"], "about": "The etchant's parts start together, and the cost of bringing them together from a dilute bath is left out."}], "members": [{"member": "water", "ωB97M-V": 55.4, "PBE0-D3(BJ)": 47.1, "r²SCAN-D4": 41.6, "LC-ωPBE-D3(BJ)": 50.3, "CCSD(T)": 64.5, "ωB97M-V in C-PCM": 59.0}, {"member": "OH⁻", "ωB97M-V": 16.7, "PBE0-D3(BJ)": 17.7, "r²SCAN-D4": 10.5, "LC-ωPBE-D3(BJ)": 23.6, "CCSD(T)": 20.7, "ωB97M-V in C-PCM": 14.5}, {"member": "H₃O⁺ (hydrolysis)", "PBE0-D3(BJ)": 73.6, "r²SCAN-D4": 69.9, "LC-ωPBE-D3(BJ)": 78.1, "CCSD(T)": 83.1, "ωB97M-V in C-PCM": 77.6}, {"member": "HF", "ωB97M-V": 50.6, "PBE0-D3(BJ)": 47.3, "r²SCAN-D4": 41.0, "LC-ωPBE-D3(BJ)": 52.5, "CCSD(T)": 60.1, "ωB97M-V in C-PCM": 50.1}, {"member": "F⁻", "ωB97M-V": 63.3, "PBE0-D3(BJ)": 64.9, "r²SCAN-D4": 53.9, "LC-ωPBE-D3(BJ)": 74.7, "CCSD(T)": 68.4, "ωB97M-V in C-PCM": 55.1}, {"member": "HF₂⁻", "ωB97M-V": 43.8, "PBE0-D3(BJ)": 44.5, "r²SCAN-D4": 33.4, "LC-ωPBE-D3(BJ)": 52.1, "CCSD(T)": 52.2, "ωB97M-V in C-PCM": 40.6}, {"member": "two HF", "ωB97M-V": 47.6, "PBE0-D3(BJ)": 47.3, "r²SCAN-D4": 38.5, "LC-ωPBE-D3(BJ)": 50.5, "ωB97M-V in C-PCM": 50.9}, {"member": "H₂F₃⁻", "ωB97M-V": 34.8, "PBE0-D3(BJ)": 37.0, "r²SCAN-D4": 23.7, "LC-ωPBE-D3(BJ)": 42.7, "ωB97M-V in C-PCM": 41.0}, {"member": "HF with H₃O⁺", "ωB97M-V": 46.7, "PBE0-D3(BJ)": 45.9, "r²SCAN-D4": 42.7, "LC-ωPBE-D3(BJ)": 50.7, "CCSD(T)": 54.0, "ωB97M-V in C-PCM": 44.9}, {"member": "F⁻ with NH₄⁺", "ωB97M-V": 69.2, "PBE0-D3(BJ)": 66.5, "r²SCAN-D4": 59.2, "LC-ωPBE-D3(BJ)": 79.5, "ωB97M-V in C-PCM": 59.6}, {"member": "HF₂⁻ with NH₄⁺", "ωB97M-V": 39.7, "PBE0-D3(BJ)": 38.0, "r²SCAN-D4": 31.0, "LC-ωPBE-D3(BJ)": 45.4, "ωB97M-V in C-PCM": 45.7}, {"member": "HF with HCl", "ωB97M-V": 35.6, "PBE0-D3(BJ)": 36.5, "r²SCAN-D4": 31.0, "LC-ωPBE-D3(BJ)": 38.9, "ωB97M-V in C-PCM": 36.7}, {"member": "HF with acetic acid", "ωB97M-V": 40.4, "PBE0-D3(BJ)": 40.6, "r²SCAN-D4": 31.8, "LC-ωPBE-D3(BJ)": 43.1, "ωB97M-V in C-PCM": 45.4}, {"member": "HF with H₃PO₄", "ωB97M-V": 50.3, "PBE0-D3(BJ)": 46.6, "r²SCAN-D4": 40.0, "LC-ωPBE-D3(BJ)": 54.3, "ωB97M-V in C-PCM": 56.9}, {"member": "water, helped by HF", "ωB97M-V": 55.9, "PBE0-D3(BJ)": 52.6, "r²SCAN-D4": 43.6, "LC-ωPBE-D3(BJ)": 56.6, "ωB97M-V in C-PCM": 65.2}, {"member": "water, helped by F⁻", "ωB97M-V": 58.8, "PBE0-D3(BJ)": 56.5, "r²SCAN-D4": 46.1, "LC-ωPBE-D3(BJ)": 64.5, "ωB97M-V in C-PCM": 51.6}, {"member": "H₃PO₄", "ωB97M-V": 51.5, "PBE0-D3(BJ)": 45.8, "r²SCAN-D4": 40.7, "LC-ωPBE-D3(BJ)": 48.9, "CCSD(T)": 62.5, "ωB97M-V in C-PCM": 47.0}, {"member": "H₂PO₄⁻", "ωB97M-V": 33.8, "PBE0-D3(BJ)": 33.4, "r²SCAN-D4": 26.9, "LC-ωPBE-D3(BJ)": 33.2, "ωB97M-V in C-PCM": 31.8}, {"member": "H₃PO₄ with H₃O⁺", "ωB97M-V": 68.7, "PBE0-D3(BJ)": 62.4, "r²SCAN-D4": 61.2, "LC-ωPBE-D3(BJ)": 69.3, "ωB97M-V in C-PCM": 84.1}, {"member": "water, helped by H₃PO₄", "ωB97M-V": 55.9, "PBE0-D3(BJ)": 50.5, "r²SCAN-D4": 47.1, "LC-ωPBE-D3(BJ)": 53.2, "ωB97M-V in C-PCM": 54.5}, {"member": "water, helped by H₂PO₄⁻", "ωB97M-V": 32.1, "PBE0-D3(BJ)": 23.6, "r²SCAN-D4": 18.5, "LC-ωPBE-D3(BJ)": 26.5, "ωB97M-V in C-PCM": 26.2}, {"member": "H₂SO₄", "ωB97M-V": 59.8, "PBE0-D3(BJ)": 60.9, "r²SCAN-D4": 55.8, "LC-ωPBE-D3(BJ)": 61.9, "ωB97M-V in C-PCM": 59.6}, {"member": "water, helped by H₂SO₄", "ωB97M-V": 57.8, "PBE0-D3(BJ)": 51.7, "r²SCAN-D4": 48.2, "LC-ωPBE-D3(BJ)": 54.1, "ωB97M-V in C-PCM": 64.8}, {"member": "HCl", "ωB97M-V": 91.3, "PBE0-D3(BJ)": 95.5, "r²SCAN-D4": 95.4, "LC-ωPBE-D3(BJ)": 93.2, "ωB97M-V in C-PCM": 88.1}, {"member": "NH₃", "ωB97M-V": 97.3, "PBE0-D3(BJ)": 90.9, "r²SCAN-D4": 88.4, "LC-ωPBE-D3(BJ)": 95.5, "ωB97M-V in C-PCM": 102.0}, {"member": "water, helped by NH₃", "ωB97M-V": 40.8, "PBE0-D3(BJ)": 38.7, "r²SCAN-D4": 32.2, "LC-ωPBE-D3(BJ)": 43.3, "ωB97M-V in C-PCM": 46.5}, {"member": "water, helped by NH₄⁺", "ωB97M-V": 74.3, "PBE0-D3(BJ)": 61.9, "r²SCAN-D4": 53.9, "LC-ωPBE-D3(BJ)": 70.5, "ωB97M-V in C-PCM": 75.8}, {"member": "water, helped by ethylenediamine", "ωB97M-V": 34.9, "PBE0-D3(BJ)": 27.6, "r²SCAN-D4": 22.0, "LC-ωPBE-D3(BJ)": 34.0, "ωB97M-V in C-PCM": 36.8}, {"member": "OH⁻ with N(CH₃)₄⁺", "ωB97M-V": 3.3, "PBE0-D3(BJ)": 6.4, "r²SCAN-D4": 0.4, "LC-ωPBE-D3(BJ)": 7.2, "ωB97M-V in C-PCM": 1.6}, {"member": "NH₂OH, by its O", "ωB97M-V": 49.6, "PBE0-D3(BJ)": 49.5, "r²SCAN-D4": 42.2, "LC-ωPBE-D3(BJ)": 52.3, "ωB97M-V in C-PCM": 61.1}, {"member": "HO₂⁻, keeping its O–O bond", "ωB97M-V": 26.5, "PBE0-D3(BJ)": 27.6, "r²SCAN-D4": 18.7, "LC-ωPBE-D3(BJ)": 34.1, "ωB97M-V in C-PCM": 17.9}, {"member": "H₂O₂, keeping its O–O bond", "ωB97M-V": 57.8, "PBE0-D3(BJ)": 56.9, "r²SCAN-D4": 47.5, "LC-ωPBE-D3(BJ)": 62.4, "ωB97M-V in C-PCM": 68.8}, {"member": "acetic acid", "ωB97M-V": 61.1, "PBE0-D3(BJ)": 61.7, "r²SCAN-D4": 57.7, "LC-ωPBE-D3(BJ)": 65.0, "ωB97M-V in C-PCM": 66.7}, {"member": "water, helped by acetic acid", "ωB97M-V": 53.1, "PBE0-D3(BJ)": 48.7, "r²SCAN-D4": 43.8, "LC-ωPBE-D3(BJ)": 54.0, "ωB97M-V in C-PCM": 51.7}]}, {"quantity": "the free energy of the whole reaction with the neutral reagent, between separate molecules with no explicit water at 25 °C, in kJ/mol", "methods_and_checks": ["Each cluster is a free molecule, whose name gives the bond that breaks after a dash, or as atoms 1 and 2 of its SMILES, and one step's rate isn't a film's etch rate. The functionals' values are def2-TZVPD single points by PySCF 2.15.1, in SMD water unless another continuum is named, on B3LYP-D4's structures, which a learned potential proposed, and with B3LYP-D4's vibrations. Any CCSD(T) is Psi4 1.11's DLPNO, with MP2's correction to the basis limit and ωB97M-V's solvation. The separate reactants are the cluster alone, and the etchant with its waters, each at 1 mol/L but for water, which is pure.", "Against eight measured equilibria, ωB97M-V's net reactions are 28 kJ/mol (109%) too favourable for the four in which HF replaces a borate's OH, and 6 (47%) off on average for the rest.", {"for": ["HF"], "about": "Against the NBS tables (Wagman et al., J. Phys. Chem. Ref. Data 11, Suppl. 2, 1982), ωB97M-V in SMD hydrates a lone HF 14 kJ/mol (43%) too weakly, and a water 4 kJ/mol (16%) too strongly, which by itself makes the side with HF too high."}], "members": [{"member": "water", "ωB97M-V": -10.5, "PBE0-D3(BJ)": -11.5, "r²SCAN-D4": -11.2, "LC-ωPBE-D3(BJ)": -10.7, "CCSD(T)": -9.6, "ωB97M-V in C-PCM": -9.5}, {"member": "HF", "ωB97M-V": -24.8, "PBE0-D3(BJ)": -24.6, "r²SCAN-D4": -27.4, "LC-ωPBE-D3(BJ)": -23.5, "CCSD(T)": -23.3, "ωB97M-V in C-PCM": -20.8}, {"member": "H₃PO₄", "ωB97M-V": 6.8, "PBE0-D3(BJ)": 7.2, "r²SCAN-D4": 7.4, "LC-ωPBE-D3(BJ)": 7.4, "CCSD(T)": 6.7, "ωB97M-V in C-PCM": 8.0}, {"member": "H₂SO₄", "ωB97M-V": 13.3, "PBE0-D3(BJ)": 14.0, "r²SCAN-D4": 13.2, "LC-ωPBE-D3(BJ)": 14.3, "CCSD(T)": 12.7, "ωB97M-V in C-PCM": 16.7}, {"member": "HCl", "ωB97M-V": 25.1, "PBE0-D3(BJ)": 21.2, "r²SCAN-D4": 23.7, "LC-ωPBE-D3(BJ)": 24.6, "CCSD(T)": 25.6, "ωB97M-V in C-PCM": 31.0}, {"member": "NH₃", "ωB97M-V": 17.4, "PBE0-D3(BJ)": 14.5, "r²SCAN-D4": 18.5, "LC-ωPBE-D3(BJ)": 14.0, "CCSD(T)": 18.1, "ωB97M-V in C-PCM": 23.4}, {"member": "NH₂OH, by its O", "ωB97M-V": -3.8, "PBE0-D3(BJ)": -4.9, "r²SCAN-D4": -6.2, "LC-ωPBE-D3(BJ)": -3.3, "CCSD(T)": -4.7, "ωB97M-V in C-PCM": -1.4}, {"member": "H₂O₂, keeping its O–O bond", "ωB97M-V": 6.3, "PBE0-D3(BJ)": 5.6, "r²SCAN-D4": 2.5, "LC-ωPBE-D3(BJ)": 7.6, "CCSD(T)": 6.0, "ωB97M-V in C-PCM": 6.3}, {"member": "acetic acid", "ωB97M-V": 19.8, "PBE0-D3(BJ)": 19.5, "r²SCAN-D4": 19.2, "LC-ωPBE-D3(BJ)": 21.3, "CCSD(T)": 19.2, "ωB97M-V in C-PCM": 19.8}], "agreement": {"margin": 4.0, "all methods": {"on_each_member's_sign": {"agree": 7, "disagree": 0, "too_close_to_tell": 2}, "on_each_pair's_order": {"agree": 31, "disagree": 0, "too_close_to_tell": 5}}, "PBE0-D3(BJ) against ωB97M-V": {"on_each_member's_sign": {"agree": 8, "disagree": 0, "too_close_to_tell": 1}, "on_each_pair's_order": {"agree": 32, "disagree": 0, "too_close_to_tell": 4}, "mean_difference": -0.956, "mean_absolute_difference_as_percent_of_the_mean_size": 8.8, "mean_absolute_difference_in_changes_between_members_as_percent_of_their_mean_size": 9.3}, "r²SCAN-D4 against ωB97M-V": {"on_each_member's_sign": {"agree": 7, "disagree": 0, "too_close_to_tell": 2}, "on_each_pair's_order": {"agree": 34, "disagree": 0, "too_close_to_tell": 2}, "mean_difference": -1.1, "mean_absolute_difference_as_percent_of_the_mean_size": 10.4, "mean_absolute_difference_in_changes_between_members_as_percent_of_their_mean_size": 10.2}, "LC-ωPBE-D3(BJ) against ωB97M-V": {"on_each_member's_sign": {"agree": 8, "disagree": 0, "too_close_to_tell": 1}, "on_each_pair's_order": {"agree": 32, "disagree": 0, "too_close_to_tell": 4}, "mean_difference": 0.233, "mean_absolute_difference_as_percent_of_the_mean_size": 8.1, "mean_absolute_difference_in_changes_between_members_as_percent_of_their_mean_size": 8.4}, "CCSD(T) against ωB97M-V": {"on_each_member's_sign": {"agree": 8, "disagree": 0, "too_close_to_tell": 1}, "on_each_pair's_order": {"agree": 34, "disagree": 0, "too_close_to_tell": 2}, "mean_difference": 0.122, "mean_absolute_difference_as_percent_of_the_mean_size": 4.8, "mean_absolute_difference_in_changes_between_members_as_percent_of_their_mean_size": 5.1}, "ωB97M-V in C-PCM against ωB97M-V": {"on_each_member's_sign": {"agree": 8, "disagree": 0, "too_close_to_tell": 1}, "on_each_pair's_order": {"agree": 33, "disagree": 0, "too_close_to_tell": 3}, "mean_difference": 2.66, "mean_absolute_difference_as_percent_of_the_mean_size": 18.7, "mean_absolute_difference_in_changes_between_members_as_percent_of_their_mean_size": 14.7}}}]}